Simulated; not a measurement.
{"formula": "Li2Ni3TeO8", "space_group": "C2/m", "property": "relaxed structure and formation energy", "method": {"name": "r²SCAN+U (U = 2.4 eV on Ni)", "program": "dft", "known_error": "On oxides and halides with a U in our tests, it missed measured formation enthalpies by 0.03 eV per atom and volumes by 1% on average. Its competing phases and elements may have used any of our builds. Put on one zero, their energies agreed within 0.13 meV per atom in nine of ten, but about one magnetic run in fifty ended in another state."}, "notes": ["A learned potential took the relaxation's first steps, and DFT finished it. No distortion of lower symmetry was looked for, except any that an order of spins or orbitals brings, so the crystal may be unstable against one.", "The values with spin–orbit coupling rest on a further run, with no atom moved and the spins started along c. All the others leave it out.", "The hull is built from a list of measured and predicted phases of these elements, in the same method. Most of those were relaxed by a learned potential and then loosely by DFT, which in a few left the potential's cell as it was.", "The energies of the metals with a U, and of O₂, F₂ and Cl₂, each have a shift that is fitted to measured formation enthalpies.", "A label such as Ni1 counts that element's sites, in the structure's order.", "The formation energy is relative to bcc Li, Ni's fitted energy, trigonal Te and O₂'s fitted energy.", "The relaxed crystal is itself among the listed phases, one from the Materials Project.", "Its gap is called direct or indirect in the zone of the magnetic cell, which is twice as large as the crystal's primitive cell and folds its bands.", "In our tests on oxides of divalent Mn or Ni, the gap in r²SCAN with a U was mostly too narrow, by up to 1.8 eV.", "r²SCAN+U can choose the wrong magnetic order, or give one to a crystal that really has none."], "caution": "Some of these results are doubtful; see the notes after them.", "structure": {"cell": {"a": 10.145, "b": 5.816, "c": 6.013, "beta": 125.47}, "sites": [["Li", "4i", 0.3717, 0, 0.5952], ["Ni", "2a", 0, 0, 0], ["Ni", "4e", 0.25, 0.25, 0], ["Te", "2c", 0, 0, 0.5], ["O", "4i", 0.2327, 0, 0.7295], ["O", "4i", 0.241, 0, 0.1863], ["O", "8j", 0.0135, 0.2296, 0.7474]], "relaxed_in": "r²SCAN+U (U = 2.4 eV on Ni)", "before_relaxation": {"source": "a calculated one from the Materials Project", "space_group": "C2/m", "cell": {"a": 10.28, "b": 5.887, "c": 6.069, "beta": 125.39}, "sites": [["Li", "4i", 0.3702, 0, 0.595], ["Ni", "2a", 0, 0, 0], ["Ni", "4e", 0.25, 0.25, 0], ["Te", "2c", 0, 0, 0.5], ["O", "4i", 0.2327, 0, 0.7314], ["O", "4i", 0.2404, 0, 0.1879], ["O", "8j", 0.0127, 0.2298, 0.7478]]}}, "values": {"formation_energy_eV_per_atom": -1.437, "energy_above_hull_meV_per_atom": 2, "band_gap_eV": 0.4, "gap_is_direct": false, "least_direct_gap_eV": 0.67, "density_g_per_cm3": 5.12, "volume_Å3_per_atom": 10.32, "magnetic_order": "antiferromagnetic", "kind_of_order_is_decided_in_this_method": true, "net_moment_μB_per_formula_unit": 0.0, "formation_energy_with_spin_orbit_eV_per_atom": -1.432, "band_gap_with_spin_orbit_eV": 0.4, "dimensions_of_bonding": 3, "is_polar": false, "nearest_neighbours_Å": {"Ni–O": 1.87, "Te–O": 1.92, "Li–O": 1.96}, "neighbours": {"Li": "4 O (2 at 1.96, 1 at 1.99 and 1 at 2.01 Å) [LiO₄ tetrahedron]", "Ni1": "6 O (2 at 2.01 and 4 at 2.09 Å) [NiO₆ octahedron, angles 80 to 100°]", "Ni2": "6 O (2 at 1.87, 2 at 1.96 and 2 at 2.11 Å) [NiO₆ octahedron, uneven bonds, angles 81 to 99°]", "Te": "6 O (2 at 1.92 and 4 at 1.94 Å) [TeO₆ octahedron, angles 86 to 94°]", "O1 and O3": "1 Te at 1.92 to 1.94 Å, 1 Li at 1.96 to 1.99 Å and 2 Ni at 1.96 to 2.11 Å", "O2": "3 Ni (2 at 1.87 and 1 at 2.01 Å) and 1 Li at 2.01 Å"}, "shortest_distances_of_other_pairs_Å": {"Ni–Ni": 2.91, "Li–Ni": 3.36, "Li–Li": 3.4}, "lowest_mixture_of_other_formulas": [{"formula": "Li4NiTeO6", "space_group": "C2", "share_of_atoms": 0.429, "formation_energy_eV_per_atom": -1.888, "structure_is_from": "OQMD"}, {"formula": "Ni3TeO6", "space_group": "R3", "share_of_atoms": 0.357, "formation_energy_eV_per_atom": -1.263, "structure_is_from": "the Materials Project"}, {"formula": "Ni7O8", "space_group": "Fm-3m", "share_of_atoms": 0.153, "formation_energy_eV_per_atom": -1.166, "structure_is_from": "our own calculations"}, {"formula": "O2", "share_of_atoms": 0.061}], "energy_above_that_mixture_meV_per_atom": 2}, "notes_on_the_results": {"notes": ["Through its 4 O, Li shares corners with 9 Ni and 3 Te. Through its 6 O, each Ni shares edges with 4 Ni and 2 Te, and corners with 6 Li. Through its 6 O, Te shares edges with 6 Ni, and corners with 6 Li.", "Another structure of this formula, one from the Materials Project in space group C2/c, lies 1 meV per atom above the crystal, which counts as a tie, and has nearly the same volume.", "Occupations of the d shells' natural orbitals, out of 1 for each spin, with U = 2.4 eV on Ni: Ni1, majority 1.00 × 2, 0.99 × 2, 0.98 and minority 1.00 × 2, 0.99, 0.17, 0.14; Ni2, majority 1.00 × 2, 0.99 × 2, 0.62 and minority 1.00 × 2, 0.99, 0.35, 0.22.", "The electrons with a U may settle in several states, and this is the lowest that a search found in this cell."]}, "run_times": {"relaxation_and_ground_state": ["r²SCAN+U single point, 7 runs (spin-polarised): from 9 s (14 atoms, 4×4×4 k-mesh) to 36 s (14 atoms, 360 k-points) on 4 vCPUs, summing to 2.0 min.", "r²SCAN+U search for the lowest filling of the orbitals, 3 runs (spin-polarised, light settings): from 10 s (14 atoms, 16 k-points) to 19 s (28 atoms, 15 k-points) on 4 vCPUs, summing to 42 s.", "r²SCAN+U relaxation, 4 runs (spin-polarised): from 12 s (14 atoms, 294 k-points, 2 steps) to 32 s (28 atoms, 147 k-points, 9 steps) on 16 vCPUs (AMD EPYC), summing to 86 s.", "r²SCAN+U single point, 4 runs (14 atoms, light settings): from 7 s (5×5×5 k-mesh) to 21 s (5×5×5 k-mesh, spin-polarised) on 4 vCPUs, summing to 68 s.", "r²SCAN+U single point, 7 runs (spin-polarised, light settings): from 8 s to 20 s (both of those: 28 atoms, 64 k-points) on 16 vCPUs, summing to 85 s.", "r²SCAN+U single point with band energies, 3 runs (28 atoms, 147 k-points, spin-polarised): from 23 s (bands at 30 k-points) to 39 s (bands at 151 k-points) on 16 vCPUs (AMD EPYC), summing to 88 s.", "r²SCAN+U single point with band energies (28 atoms, 48 k-points, bands at 9 k-points, spin-polarised): 63 s on 4 vCPUs (Intel Xeon Platinum 8375C).", "r²SCAN+U+SOC single point with band energies (28 atoms, 48 k-points, bands at 9 k-points): 2.3 min on 16 vCPUs (AMD EPYC).", "Together these used 2.1 vCPU-hours."]}}